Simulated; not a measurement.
{"formula": "Ba2PoF8", "space_group": "Imm2", "property": "spin–orbit splittings at the band edges", "method": {"name": "r²SCAN with spin–orbit coupling", "program": "dft", "known_error": "In our tests on 11 semiconductors with no atom heavier than tellurium, r²SCAN's split-off energies were typically 5% under the measured ones (in Carrier and Wei, arXiv:cond-mat/0403409), while its gaps are usually too narrow, and its spin splittings have had only one test against measurement (Sakano et al., arXiv:1205.3005)."}, "notes": ["The bands, and so the gap, were made self-consistent with spin–orbit coupling, with no atom moved.", "Coordinates of k are in the reciprocal axes of the conventional cell.", "The remaining notes are on the crystal's structure and ground state.", "Nearly all the compounds of Po from which the hull is built are copies of like elements' compounds, so a missing competing phase is likelier than usual.", "Without spin–orbit coupling, the gap in r²SCAN of a compound of Pb, Bi or Po can be far wider than the real one, as it is in PbTe and Bi₂Te₃.", "With spin–orbit coupling a gap in r²SCAN is usually too narrow, so it needn't be nearer the real one than the gap without."], "values": {"r²SCAN_gap_without_the_coupling_eV": 5.37, "r²SCAN_gap_with_the_coupling_eV": 4.27, "valence_top_at": "near k = (0.33, 1, 0)", "conduction_bottom_at": "near k = (0, 0.92, 0)", "valence_spin_splitting_meV": 7, "conduction_spin_splitting_meV": 20, "conduction_spin_splitting_coefficient_α_eV_Å": 0.23}, "structure": {"cell": {"a": 5.985, "b": 12.101, "c": 4.611}, "sites": [["Ba", "4d", 0, 0.316, 0], ["Po", "2a", 0, 0, 0.1851], ["F", "4c", 0.2652, 0, 0.4885], ["F", "4d", 0, 0.165, 0.4391], ["F", "8e", 0.2487, 0.1259, 0.993]], "relaxed_in": "r²SCAN", "starting_structure": "a guess, made by putting other elements into another crystal's structure, with its cell estimated from like compounds, by learned potentials and a fit to DFT's volumes"}, "ground_state": {"method": "r²SCAN", "program": "dft", "energy_above_hull_meV_per_atom": 5, "magnetic_order": "none"}, "notes_on_the_results": {"notes": ["Without the coupling, neither edge is a threefold level that lies clear of the other bands, so no split-off energy is given.", "Spins at the valence edge: the band's two branches lie 7.1 meV apart. The edge is a valley away from the k-points at which time reversal makes them meet, so it has no linear coefficient. Of such points the band comes nearest to the edge at the zone-boundary point k = (0, 1, 0), 45 meV lower, near which its branches part by 2αk, with α of 0.12 eV Å along [0 1 0] and next to nothing across it.", "Spins at the conduction edge: the band's two branches lie 20 meV apart. The edge lies 0.043 Å⁻¹ from the zone-boundary point k = (0, 1, 0), where time reversal makes them meet, and 4.4 meV lower than the band there. Near that point they part by 2αk, with a linear coefficient α of 0.23 eV Å along [0 1 0], 0.12 along [1 0 0], and next to nothing at right angles to both. The spins keep mostly to one axis, along [1 0 0]. Their component along it makes up 91% of their squared length, with each direction of k weighted by its splitting squared. But the spin–orbit field that splits the branches keeps less to one axis than the spins do, since they follow it more fully along some axes than along others. The field's share, which is the largest α² over the sum of α² along α's three principal axes, is 78%, and counts as the overall share. Rashba's pattern makes up 78% of the spins' squared length, with the same weights.", "The remaining notes are on the crystal's structure and ground state.", "The crystal's relaxation began in space group Cm with 11 atoms in the primitive cell, and ended within 0.03 Å of the higher symmetry of space group Imm2."]}, "run_times": {"this_property": ["r²SCAN+SOC single point with band energies (11 atoms, 72 k-points, with a search for the band edges over many further k-points): 2.7 min on 16 vCPUs (Intel Xeon)."]}}